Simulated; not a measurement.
{"formula": "Ag2BiSbSe4", "space_group": "Imma", "property": "point defect", "of": {"defect": "Sb on Bi's site"}, "method": {"name": "r²SCAN supercell at one k-point, searched from several starting structures in PBEsol, corrected for its size, and set against HSE06's band edges", "program": "VASP 6.6.1, with our DFT code for the band edges and the permittivity, and pydefect 0.10.1 for the correction"}, "notes": ["Charges from +2 to −2 were calculated, in a supercell of 64 atoms whose images lie 11.6 Å apart. There, at one mean-value k-point, away from Γ, VASP relaxed 15 defect structures with PBEsol, and then, with r²SCAN, the best at each charge that the defect held. A relaxation stops, often at its first step in the second functional, once it is predicted to gain under 4 meV more in the first or 8 meV in the second, and that gain is counted. One that runs out of steps may have up to 50 meV left. The size correction (after Kumagai and Oba) uses a static permittivity of 80 to over 200 by axis.", "The remaining notes are on the crystal's structure and ground state.", "r²SCAN puts Cu's and Ag's filled d levels too high, so such a compound's gap is typically 0.6 to 1.1 eV too narrow, and can close."], "caution": "Some of these results are doubtful; see the notes after them.", "values": {"host_band_gap_eV": 0.66, "stable_charges": [0], "transition_levels": [], "formation_energy_with_fermi_level_at_valence_band_top_eV": {"+2": 0.59, "+1": 0.34, "0": 0.1}, "formation_energy_with_fermi_level_in_mid_gap_eV": 0.1, "growth_for_these_energies": {"favours_the_defect": "most", "chemical_potentials_from_elements_at_0_K_eV": {"Sb": -0.13, "Bi": -0.45}, "in_equilibrium_with": ["the phases into which the crystal would decompose, in its place", "solid AgBiSe₂ from the Materials Project", "solid AgSbSe₂ (structure by analogy)"]}}, "structure": {"cell": {"a": 8.181, "b": 8.224, "c": 11.604}, "sites": [["Ag", "4a", 0, 0, 0], ["Ag", "4c", 0.25, 0.25, 0.25], ["Bi", "4b", 0, 0, 0.5], ["Sb", "4d", 0.25, 0.25, 0.75], ["Se", "8h", 0, 0.0015, 0.246], ["Se", "8i", 0.2419, 0.25, 0.0007]], "relaxed_in": "r²SCAN", "starting_structure": "a calculated one from the Alexandria database"}, "ground_state": {"method": "r²SCAN", "program": "our DFT code", "energy_above_hull_meV_per_atom": 18, "magnetic_order": "none"}, "notes_on_the_results": {"notes": ["Aligned by the mean electrostatic potential, HSE06's valence-band top lies 0.22 eV below r²SCAN's, and its conduction-band bottom 0.07 eV above r²SCAN's, whose gap is 0.37 eV with the supercell's settings. These values leave out spin–orbit coupling, which narrows the ground state's gap by 0.08 eV. Unless it is said below, a deep level stays put while those edges move, so its depth changes by that edge's shift.", "The defect is neutral at every Fermi level, with no level in the gap. No positive state was found to be stable in the gap (though the crossing (+1/0) lies only 0.24 eV inside the valence band).", "At a charge of 0, it has 6 Se at 2.87 Å, where Bi had 6 Se at 2.95 Å.", "These energies put the crystal 18 meV per atom above its competing phases of other formulas, which is within the functional's error, so it is taken as level with them, which narrows the chemical potentials' range or fixes them.", "At a charge of +2 and +1, where it isn't stable, the last carriers may be the band's own, which only so small a cell holds near the defect. An electron that might trap itself beside it wasn't sought. Only the nearest neighbours are listed, so longer bonds may be left out."], "on_the_method": {"known_error": "This sort of defect wasn't checked systematically, but donors' levels deeper than 0.1 eV were 0.4 eV from measured ones on average, and anion vacancies' 0.6 eV; formation energies were 0.5 eV off for Schottky and Frenkel pairs, nearly all in halides, and a like calculation of neutral oxygen vacancies was 0.8 eV off."}}, "run_times": {"this_property": ["Our DFT code, HSE06 single point with band energies (16 atoms, 48 k-points, bands at 9 k-points): 6.2 min on 16 vCPUs (Intel Xeon).", "Our DFT code, HSE06 single point (16 atoms, 48 k-points): 3.6 min on 16 vCPUs (Intel Xeon).", "Our DFT code, r²SCAN single point with band energies (16 atoms, 48 k-points, bands at 4 k-points): 32 s on 4 vCPUs (Intel Xeon).", "Our DFT code, r²SCAN DFPT Γ-point phonons, permittivity and Born charges with their ground state (16 atoms, 72 k-points, 7×7×7 k-mesh for the density and further k-points of its own for the field's response): 9.0 min on 16 vCPUs (Intel Xeon).", "Our DFT code, r²SCAN DFPT Γ-point phonons with their ground state (16 atoms, 6×6×6 k-mesh): 6.0 min on 16 vCPUs (Intel Xeon).", "pydefect, finite-size charge corrections, 14 runs: 2 to 4 s each on 4 vCPUs (AMD EPYC), summing to 37 s.", "Its runs, timed or not, include those on the perfect crystal, and any on an element, but not those behind its hull of competing phases."]}}